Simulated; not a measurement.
{"material": "amorphous Ge₃₇Te₅₅Se₈", "family": "selector and phase-change alloys", "design": {"base": "Te", "second": "Ge", "second_percent": 37, "third": "Se", "third_percent": 8, "fourth": null, "fourth_percent": 0}, "nominal_atomic_percent": {"Ge": 37.0, "Se": 8.0, "Te": 55.0}, "method": "One cell of this glass, which learned potentials quenched from the melt and DFT then relaxed. One cell's values scatter about the glass's. The melts were cooled under a load, which was chosen to bring six trial glasses near their measured densities. So fast a quench leaves more disorder than a real glass has, and the composition may really crystallise or unmix. VASP then calculated the cells in r²SCAN+rVV10 at one k-point, without spin. A cell counts as relaxed if no force is over 0.15 eV/Å. A learned potential proposes how the ions follow a strain or a field, and directions in which it slides are pinned. That can leave one cell's modulus a fifth too high. The moduli are Voigt's averages, an upper bound. Neighbours are counted within 0.4 Å of the sum of their covalent radii but not across four-membered rings, and their means are over the atoms. The mean bond length averages each kind of bond's median. The formation energy is from the elements' crystals and molecules, whose runs had their own cutoff and k-meshes, with no correction. The electrons' responses are plain r²SCAN's. The spectrum is of independent electrons on a finer mesh, with the empty bands raised by HSE06's shift. Tauc's line is fitted where α is 100,000 to 400,000 per cm. The index is at 1550 nm, from that spectrum alone. The index leaves out the defects' absorption, below the Tauc gap or under 0.25 eV in r²SCAN. A nearly gapless cell's index can be a fifth from the others'.", "check_against_measurements": {"summary": "Against measurements on chalcogenide films and glasses, this method's mean error, and its root-mean-square error in a change, were: density 3% low and 4% (32 cases, and 1 with no value); Young's modulus 14% low and 20% (32 cases); index 7% high and 11% (18 cases); dielectric constant κ 4% high and 24% (8 cases, and 2 with no value); Tauc gap 22% low and 29% (27 cases). Over amorphous materials of all sorts, they were 1% high and 2% for 50 bond lengths, and 1% high and 13% for 53 coordination numbers. Between like materials the Tauc gap did no better than predicting no change. There were too few cases to judge dielectric constant κ. No formation energy or thermal conductivity was compared.", "properties": {"density": {"bar": "met", "least_change_taken_as_resolved": "10%"}, "Young's modulus": {"bar": "missed, with an error in a change of 20%, against a bar of 13% and 44% for predicting no change", "least_change_taken_as_resolved": "22%"}, "refractive index": {"bar": "missed, with an error in a change of 11%, against a bar of 3.5% and 22% for predicting no change", "least_change_taken_as_resolved": "13%"}, "mean bond length": {"bar": "missed, with an error in a change of 2.7% among films, against a bar of 2% and 22% for predicting no change", "least_change_taken_as_resolved": "4%"}, "mean coordination number": {"bar": "missed, with an error in a change of 13% (15% among films), against a bar of 10% and 69% for predicting no change", "least_change_taken_as_resolved": "17%"}}, "failed": {"Tauc gap, between like materials": "an error in a change of 29%, against a bar of 9% and 24% for predicting no change"}}, "atoms_in_the_cell": {"Ge": 37, "Se": 8, "Te": 55}, "density_g_per_cm3": 5.368, "youngs_modulus_gpa": 24.001, "mean_coordination": 2.76, "mean_bond_length_angstrom": 2.664, "formation_energy_ev_per_atom": 0.034, "bulk_modulus_gpa": 17.804, "shear_modulus_gpa": 9.41, "failures": [], "structure_from_the_learned_potential": {"cubic_cell_side_angstrom": 14.655, "positions_angstrom": {"Ge": [[9.728, 13.576, 5.223], [0.003, 1.856, 4.885], [2.96, 0.161, 6.699], [3.818, 8.672, 8.656], [7.372, 2.279, 10.426], [9.05, 10.814, 12.614], [7.887, 3.383, 0.647], [12.896, 11.225, 5.604], [12.372, 1.529, 3.134], [11.37, 3.087, 10.55], [6.357, 3.029, 6.662], [11.768, 14.426, 11.687], [12.636, 10.146, 0.546], [5.977, 6.414, 2.479], [13.169, 14.254, 7.364], [9.279, 5.043, 8.071], [14.362, 13.121, 13.789], [7.996, 14.586, 13.143], [5.451, 10.149, 14.316], [14.432, 6.487, 0.047], [2.559, 11.744, 11.738], [13.339, 5.249, 6.685], [5.882, 9.858, 2.193], [1.632, 11.56, 7.233], [3.995, 1.228, 3.667], [5.777, 5.911, 9.885], [10.262, 3.907, 4.222], [0.115, 4.904, 10.76], [7.801, 7.313, 1.036], [5.403, 14.269, 0.494], [9.73, 10.967, 7.202], [4.925, 12.315, 9.028], [0.055, 2.144, 13.22], [3.733, 2.472, 13.996], [14.203, 8.258, 3.636], [1.272, 8.5, 12.243], [3.793, 4.435, 10.049]], "Se": [[13.778, 11.864, 7.793], [0.149, 10.519, 4.338], [1.577, 6.232, 12.855], [2.05, 5.55, 8.859], [11.45, 9.52, 6.381], [5.43, 1.651, 1.762], [14.445, 4.345, 4.39], [5.239, 8.137, 10.511]], "Te": [[11.916, 13.003, 3.893], [5.448, 0.557, 12.669], [2.54, 13.568, 9.022], [8.96, 13.188, 11.196], [14.4, 7.609, 6.141], [13.344, 12.12, 11.587], [9.906, 1.216, 1.987], [6.768, 8.023, 13.426], [3.875, 5.772, 1.153], [5.048, 8.2, 4.075], [10.781, 11.833, 14.49], [12.981, 4.157, 12.699], [1.485, 9.373, 9.619], [9.6, 5.514, 0.567], [3.454, 12.767, 1.282], [4.316, 3.719, 4.805], [6.96, 4.353, 3.677], [8.491, 9.453, 2.319], [9.329, 2.156, 13.135], [12.481, 4.38, 2.682], [7.636, 4.851, 11.317], [14.5, 11.771, 1.358], [1.175, 3.391, 0.745], [10.734, 5.961, 6.031], [1.997, 2.58, 6.704], [3.543, 6.689, 6.975], [7.699, 13.062, 0.626], [5.517, 14.647, 6.065], [13.502, 3.059, 8.81], [6.771, 5.897, 7.426], [4.924, 10.491, 7.152], [1.639, 13.345, 5.085], [5.28, 12.074, 3.364], [11.565, 2.054, 5.645], [1.399, 7.765, 1.923], [9.173, 2.411, 8.313], [11.892, 8.459, 2.421], [8.251, 0.775, 4.158], [13.341, 8.586, 13.158], [2.096, 14.047, 13.323], [2.39, 2.813, 11.57], [10.471, 13.561, 7.801], [4.923, 2.4, 8.883], [1.496, 1.254, 2.55], [13.203, 6.879, 9.553], [12.794, 0.512, 14.276], [10.666, 5.812, 10.27], [5.231, 11.526, 11.454], [10.765, 9.89, 10.716], [5.446, 4.568, 13.847], [8.532, 9.671, 9.07], [6.86, 13.924, 8.511], [8.127, 11.534, 5.267], [13.893, 0.462, 9.919], [2.654, 10.008, 13.868]]}}, "structure_relaxed_by_dft": {"cubic_cell_side_angstrom": 14.732, "positions_angstrom": {"Ge": [[9.82, 13.622, 5.11], [0.052, 1.767, 4.71], [3.007, 0.049, 6.656], [3.762, 8.717, 8.837], [7.204, 2.207, 10.35], [9.045, 10.98, 12.643], [8.118, 3.341, 0.641], [12.99, 11.314, 5.609], [12.442, 1.796, 3.291], [11.312, 3.048, 10.65], [6.317, 3.004, 6.621], [11.817, 14.523, 12.042], [12.763, 10.22, 0.484], [6.136, 6.384, 2.489], [13.312, 14.453, 7.441], [9.104, 5.029, 8.144], [14.568, 13.175, 13.889], [8.089, 0.056, 13.039], [5.666, 10.142, 14.307], [14.493, 6.605, 0.105], [2.704, 11.754, 11.958], [12.908, 5.371, 6.969], [6.068, 9.851, 2.142], [1.636, 11.521, 7.18], [4.018, 1.225, 3.615], [5.693, 5.868, 10.019], [10.286, 4.078, 4.24], [14.65, 4.862, 10.697], [7.984, 7.258, 1.055], [5.476, 14.529, 0.365], [9.791, 11.087, 7.246], [4.964, 12.384, 9.237], [14.691, 2.157, 13.308], [3.653, 2.559, 13.948], [14.214, 8.234, 3.695], [1.481, 8.507, 12.427], [3.674, 4.431, 9.99]], "Se": [[13.875, 12.017, 7.778], [0.158, 10.483, 4.431], [1.535, 6.227, 13.027], [1.972, 5.58, 8.733], [11.522, 9.638, 6.422], [5.393, 1.814, 1.68], [0.062, 4.233, 4.383], [5.107, 8.072, 10.722]], "Te": [[12.068, 13.081, 3.844], [5.577, 0.786, 12.583], [2.556, 13.57, 8.991], [9.229, 13.37, 11.148], [14.256, 7.566, 6.203], [13.445, 12.253, 11.687], [10.018, 1.435, 2.0], [7.035, 8.006, 13.486], [3.949, 5.838, 1.263], [5.268, 8.208, 4.106], [10.824, 11.805, 14.587], [12.938, 4.171, 12.772], [1.389, 9.323, 9.818], [9.818, 5.48, 0.548], [3.659, 12.863, 1.261], [4.29, 3.706, 4.813], [7.023, 4.253, 3.702], [8.664, 9.36, 2.399], [9.54, 2.238, 13.206], [12.706, 4.582, 2.865], [7.541, 4.711, 11.437], [14.713, 11.707, 1.322], [1.258, 3.391, 0.706], [10.364, 6.176, 6.128], [1.985, 2.452, 6.612], [3.449, 6.874, 7.008], [7.807, 13.387, 0.521], [5.584, 14.669, 6.041], [13.478, 3.014, 8.863], [6.65, 5.911, 7.54], [4.982, 10.537, 7.397], [1.819, 13.205, 5.027], [5.444, 12.103, 3.303], [11.552, 2.237, 5.755], [1.399, 7.761, 2.064], [9.111, 2.406, 8.326], [11.982, 8.526, 2.335], [8.344, 0.796, 4.102], [13.594, 8.722, 13.145], [2.187, 14.133, 13.381], [2.174, 2.877, 11.506], [10.557, 13.731, 7.683], [4.854, 2.375, 8.851], [1.532, 1.144, 2.36], [12.891, 6.839, 9.412], [13.072, 0.448, 14.691], [10.438, 5.768, 10.384], [5.401, 11.649, 11.699], [10.732, 9.809, 10.865], [5.335, 4.683, 13.879], [8.589, 9.762, 9.135], [6.857, 14.019, 8.547], [8.142, 11.641, 5.309], [13.877, 0.407, 10.091], [2.832, 10.013, 14.115]]}}, "run_times": ["melt and quench on a learned NEP in LAMMPS, and an anneal on PET-MAD-S 1.6, 6 runs (100 atoms): 1,004 to 1,510 s each on 4 vCPUs (AMD EPYC).", "r²SCAN+rVV10 relaxation in VASP, 6 runs (100 atoms): 862 to 1,244 s each on 16 vCPUs (AMD EPYC, Intel Xeon).", "r²SCAN response to a field in VASP, 2 runs (100 atoms): 2,919 to 4,714 s each on 16 vCPUs (AMD EPYC, Intel Xeon).", "r²SCAN+rVV10 force constants in VASP, 2 runs (100 atoms): 682 to 760 s each on 16 vCPUs (AMD EPYC).", "r²SCAN+rVV10 elastic constants in VASP, 6 runs (100 atoms): 1,078 to 1,733 s each on 16 vCPUs (AMD EPYC, Intel Xeon).", "HSE06 levels in VASP, 4 runs (100 atoms): 190 to 355 s each on 16 vCPUs (AMD EPYC, Intel Xeon).", "r²SCAN optical spectrum in VASP, 4 runs (100 atoms): 451 to 964 s each on 16 vCPUs (AMD EPYC, Intel Xeon).", "r²SCAN response to a field in VASP, with no result, 2 runs: 91 to 116 s each on 16 vCPUs (AMD EPYC, Intel Xeon)."]}